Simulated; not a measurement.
{"formula": "CsYSiS4", "space_group": "P2_1", "property": "spin–orbit splittings at the band edges", "method": {"name": "r²SCAN with spin–orbit coupling", "program": "dft", "known_error": "In our tests on 11 semiconductors with no atom heavier than tellurium, r²SCAN's split-off energies were typically 5% under the measured ones (in Carrier and Wei, arXiv:cond-mat/0403409), while its gaps are usually too narrow, and its spin splittings have had only one test against measurement (Sakano et al., arXiv:1205.3005)."}, "notes": ["The bands, and so the gap, were made self-consistent with spin–orbit coupling, with no atom moved.", "Coordinates of k are in the reciprocal axes of the conventional cell.", "The remaining notes are on the crystal's structure and ground state.", "The gap in r²SCAN+rVV10 is typically 20 to 30% too narrow, by our tests."], "structure": {"cell": {"a": 6.327, "b": 6.669, "c": 9.316, "beta": 109.39}, "sites": [["Cs", "2a", 0.23, 0, 0.4369], ["Y", "2a", 0.2696, 0.9752, 0.9552], ["Si", "2a", 0.2909, 0.5126, 0.1657], ["S", "2a", 0.0789, 0.5658, 0.9394], ["S", "2a", 0.098, 0.507, 0.3106], ["S", "2a", 0.4663, 0.246, 0.7932], ["S", "2a", 0.4895, 0.2483, 0.1895]], "relaxed_in": "r²SCAN+rVV10", "starting_structure": "a calculated one from the Open Quantum Materials Database"}, "values": {"r²SCAN_gap_without_the_coupling_eV": 3.25, "r²SCAN_gap_with_the_coupling_eV": 3.24, "valence_top_at": "near k = (0.31, 0, 0.21)", "conduction_bottom_at": "near k = (0.46, 0, −0.33)", "valence_spin_splitting_meV": 9, "conduction_spin_splitting_meV": 0}, "measured": ["Measured on CsYSiS4 (orthorhombic): band gap 3.8 eV."], "ground_state": {"method": "r²SCAN+rVV10", "program": "dft", "energy_above_hull_meV_per_atom": 0, "magnetic_order": "none"}, "notes_on_the_results": {"notes": ["Without the coupling, neither edge is a threefold level that lies clear of the other bands, so no split-off energy is given.", "Spins at the valence edge: the band's two branches lie 8.8 meV apart. The edge is a valley away from the k-points at which time reversal makes them meet, so it has no linear coefficient. Of such points the band comes nearest to the edge at the zone-boundary point k = (0.5, 0, −0.5), 37 meV lower, near which its branches part by 2αk, with α of 0.06 eV Å roughly along [1 0 0] and next to nothing across it.", "Spins at the conduction edge: the band's two branches lie within 1 meV of each other. The edge lies 0.113 Å⁻¹ from the zone-boundary point k = (0.5, 0, −0.5), where time reversal makes them meet, and 2.3 meV lower than the band there. That is more than the splitting, so the edge has been moved by something else, and no linear coefficient describes it."]}, "run_times": {"this_property": ["r²SCAN single point (14 atoms, 24 k-points): 11 s on 4 vCPUs (AMD EPYC).", "r²SCAN single point (14 atoms, 120 k-points): 10 s on 16 vCPUs (Intel Xeon).", "r²SCAN single point with band energies (14 atoms, 24 k-points, bands at 87 k-points): 12 s on 16 vCPUs (AMD EPYC).", "r²SCAN single point with band energies, 2 runs (14 atoms, 24 k-points): 10 s (bands at 11 k-points) and 15 s (bands at 16 k-points) on 4 vCPUs (AMD EPYC).", "r²SCAN+SOC single point with band energies (14 atoms, 24 k-points, with a search for the band edges over many further k-points): 86 s on 16 vCPUs (Intel Xeon).", "Together these used 31 vCPU-minutes."]}}